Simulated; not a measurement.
{"formula": "Cu6ZnGa2", "space_group": "C2/m", "property": "optical response and colour of a metal", "method": {"name": "r²SCAN", "program": "dft", "known_error": "In our tests on 21 metals, its reflectance near 633 nm missed the measured one by 4 percentage points in the median, but by 19 to 28 in copper, TiN and AuAl₂, and in an earlier test by 38 in VN."}, "notes": ["The spectrum is that of independent particles, without local fields or spin–orbit coupling. The free electrons' damping isn't calculated, but taken as 0.1 eV. The transitions between bands are smeared by 0.1 eV, and their lifetimes, which would smooth peaks and dips, are left out.", "A reflectance is a flat surface's at normal incidence, and the colour is that of its mirror reflection in daylight. They and ε are means over polarisations. The film is free-standing and has that mean ε, and the sunlight is AM1.5G. The sphere is far smaller than the wavelength, and a value for a range is a mean over photon energy.", "r²SCAN puts the filled d bands of Cu too high, so any transitions from them begin too low, in a true metal by some tenths of an eV.", "The lowest plasmon is taken as the first energy at which ε₁ rises through zero with an ε₂ under 2, or under 5 if that zero is sharp. The strongest peak of energy loss can lie far higher. Over 8 eV ε₁ often grazes zero, so the plasmon can be many eV wide, and another zero could have counted. Its energy hasn't been tested against measurement."], "structure": {"cell": {"a": 7.966, "b": 3.752, "c": 7.712, "beta": 105.41}, "sites": [["Cu", "4i", 0.0008, 0, 0.3354], ["Cu", "4i", 0.3349, 0, 0.1098], ["Cu", "4i", 0.3354, 0, 0.445], ["Zn", "2a", 0, 0, 0], ["Ga", "4i", 0.3262, 0, 0.7663]], "relaxed_in": "r²SCAN", "starting_structure": "a calculated one from the Alexandria database"}, "values": {"unscreened_plasma_energy_of_free_electrons_eV": 8.66, "least_unscreened_plasma_energy_over_polarisations_eV": 8.42, "polarisation_of_plasmon_and_onset": "none, as they are those of the mean ε", "lowest_plasmon_eV": 14.56, "interband_onset_eV": null, "reflectance_percent": {"450 nm": 58, "550 nm": 64, "633 nm": 69, "650 nm": 71}, "permittivity_at_633_nm": {"ε1": -11, "ε2": 11}, "interband_ε2": {"0.5 eV": 50, "0.75 eV": 17, "1 eV": 8.0, "1.25 eV": 5.5, "1.5 eV": 6.8, "2 eV": 10, "3 eV": 9.9, "5 eV": 7.3}, "plasmonic_quality_−ε1/ε2_at_633_nm": 1.0, "colour_CIELAB": {"L*": 84, "a*": 1, "b*": 5, "C*": 6}, "sunlight_absorbed_by_an_opaque_piece_percent": 21, "daylight_through_a_10_nm_film_percent": 32, "width_of_hyperbolic_range_eV": 0.0, "absorption_of_a_small_sphere_in_water_um2_per_um3": {"400 to 700 nm": 21, "700 to 1350 nm": 2.0}, "mean_interband_ε2_from_800_to_2500_nm": 14}, "ground_state": {"method": "r²SCAN", "program": "dft", "energy_above_hull_meV_per_atom": 28, "magnetic_order": "none"}, "notes_on_the_results": {"notes": ["The free electrons' plasma energy is 8.66 eV (9.0 at 21° from a, 8.6 along b and 8.4 at 37° from c). With the transitions between bands, the lowest plasmon lies at 14.56 eV, where the mean ε₁ rises through zero and ε₂, with the free electrons' part, is 1.2.", "Up to 8 eV, the mean ε₂ of the transitions between bands has a local peak of 11 at 2.3 eV. It is already over 1 at 0.3 eV, the lowest energy that is looked at, so no onset is given. A clear window, in which it stays under 1 just above the plasmon, is looked for only where the plasmon lies under 5 eV.", "At 633 nm, by axis, ε is −15 + 11i at 6° from a, −11 + 10i along b and −8.6 + 12i nearly perpendicular to the ab plane. Depending on the polarisation, the reflectance runs from 64 to 75%, a contrast of 12 points by the unrounded values.", "The absorption of a small sphere of it in water has no strong, clear peak between 0.5 and 5 eV, but rises to 71 μm² per μm³ by 5 eV. The sphere's plasmon needs ε₁ near −3.5 and a small ε₂."]}, "run_times": {"this_property": ["r²SCAN single point with independent-particle optics (9 atoms, 576 k-points, 288-point k-mesh for the optics, 114 bands, k·p interpolation between the k-points): 2.9 min on 4 vCPUs (AMD EPYC)."]}}